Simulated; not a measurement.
{"formula": "La2CrN3", "space_group": "Immm", "property": "Bader charges", "method": {"name": "r²SCAN, with Bader's analysis of the density", "program": "our DFT code", "known_error": "In our tests on over 100 crystals, our DFT code's and VASP's mean charges of an element differed by 0.01 e in the median, and by about 0.3 e at most, in perchlorates, where our DFT code's match a calculation with all the electrons."}, "notes": ["Sites are numbered by element in the order of the structure's list, and are given only where an element's atoms differ by 0.05 e or more.", "A Bader charge is not an oxidation state: in a salt it's usually smaller, and in an alloy it also counts how the atoms share the space.", "Our own script averages the atoms' charges, and gives any maximum of the density on a bond between two like atoms of a non-metal or metalloid to those atoms.", "Electrons between the atoms, as in an electride, count as an atom's unless the density has a maximum there.", "The remaining notes are on the crystal's structure and ground state.", "r²SCAN can give a metal moments that are too large, or that the real one lacks, and can choose the wrong order."], "caution": "The crystal's structure or ground state is in some doubt; see the notes after the results.", "structure": {"cell": {"a": 3.661, "b": 3.81, "c": 13.162}, "sites": [["La", "4i", 0, 0, 0.349], ["Cr", "2a", 0, 0, 0], ["N", "2d", 0.5, 0, 0.5], ["N", "4i", 0, 0, 0.16]], "relaxed_in": "r²SCAN", "starting_structure": "a guess, made by putting other elements into another crystal's structure, and relaxing or resizing it with learned potentials"}, "values": {"mean_charges_e": {"La": 1.82, "Cr": 1.25, "N": -1.63}, "charges_of_unlike_sites_e": {"N1": -1.51, "N2": -1.69}, "mean_basin_volumes_Å3": {"La": 18.7, "Cr": 12.2, "N": 14.0}}, "ground_state": {"method": "r²SCAN", "program": "our DFT code", "energy_above_hull_meV_per_atom": 43, "magnetic_order": "antiferromagnetic"}, "notes_on_the_results": {"notes": ["The remaining notes are on the crystal's structure and ground state.", "Another structure of this formula, one from Alexandria in space group Cmce, lies 23 meV per atom below the crystal."]}, "run_times": {"this_property": ["Our DFT code, r²SCAN single point with Bader charges (12 atoms, 525 k-points, spin-polarised): 35 s on 16 vCPUs (Intel Xeon)."]}}